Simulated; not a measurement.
{"film": "amorphous InGaZnO₄ (cooled at 270 K/ps)", "defect": "one added H", "method": "Plane-wave PAW DFT in VASP 6.6.1, with the potentials In_d, Ga_d_GW, Zn, O and H, at 450 eV, in a periodic amorphous cell of about 72 metal atoms, made self-consistent at the one k-point (¼, ¼, ¼). Each run begins with a rough one in PBEsol, which in a charged cell gives a BRMIX warning, as it starts from neutral atoms. Every run is a single point at a structure that r²SCAN relaxed in our DFT code, in a cell that a learned potential had quenched. A defect's structure is a minimum from a search about one site. It needn't be the lowest there, nor its charge the stable one. The cell has one defect for about 100 O, and a uniform background cancels any charge. Its O are matched to the perfect film's by the least movement, which also names any vacant site, and a distance from the defect is from the nearest of that site and its H. r²SCAN and LAK are meta-GGAs, and HSE06 is a screened hybrid. A quadrupole coupling, as NMR sees it, is C_Q = eQV_zz/h, where V_zz is the largest principal value in size of the electric field gradient at the nucleus, with the atoms at rest and no spin. η is that tensor's asymmetry, from 0 to 1, and near 1 the sign of C_Q means little. Q is 2.85783 for ²H, −25.58 for ¹⁷O, 772 for ¹¹⁵In, 107 for ⁷¹Ga and 122 for ⁶⁷Zn, in mb (Pyykkö, Mol. Phys. 116, 1328, 2018), the last good to 8%. The cores are frozen, so their polarisation is left out. The atoms described are any H, any hydroxyl's O, the nearest metal to any H on metal and, where electrons are trapped, the nearby metal or pair of metals whose spheres gain most s electrons in r²SCAN. Beside an H, those must also match the metals that hold the electrons in our DFT code. If that leaves no O or no metal, the most changed one is added, which is that within 4 Å whose 1s level the defect moves most, up or down. In, Ga and Zn count as bonded to O within 2.65, 2.35 and 2.5 Å, and to H within 2.45, 2.2 and 2.25, and H to O within 1.3.", "film's_making": "The film is modelled by 8 cubic, periodic and stoichiometric cells of 168 atoms, with no surface and no hydrogen of their own. A learned potential cooled each from a melt, at 270 K/ps from 1,900 to 700 K, at no pressure. r²SCAN relaxed the cells to zero pressure, though a cube keeps a shear stress of about 1 GPa, and aged them: it put a vacancy (neutral, and +2) or a proton at each O, or a hydride beside each metal atom, relaxed, undid that and relaxed again, and kept any form that was over 0.04 eV lower with no O–O or metal–metal bond. A wider search can still find lower ones. A sputtered or ALD film isn't made so, and its structure may differ.", "known_errors": "Against PySCF's r²SCAN with all electrons in 11 small molecules, the gradients at In, Ga and Zn were on average 10 to 12% too small with the usual potentials, and 2 to 4% with semicore ones, which free the next s and p shells. With either they were about 4% too small at O, and 3% too large at H. In four cells of amorphous InGaZnO₄, semicore potentials raised In's by 10%, Ga's by 9% and Zn's by 4%. No value here is corrected for that. In five defects' cells with the usual potentials, a cutoff of 600 eV or four k-points moved an element's in r²SCAN by under 1% on average. No larger cell was tried, and no second code has repeated a film.", "lab_check": "Against seven measured couplings of Zn, Ga and O in crystalline oxides and hydroxides, r²SCAN's median miss was 20%, which misses our bar of 15%, LAK's 20% and HSE06's 18%. r²SCAN's were 20 to 26% too small at three Ga, 43% at the one Zn, and up to 17% too large at three O. With semicore potentials, which we tried afterwards, its median miss was 18%. We found none at In or H, or in a film.", "series": "Quadrupole couplings: added H atoms in amorphous InGaZnO₄ (cooled at 270 K/ps)", "cell": {"name": "cell 7, site 73", "atoms_with_no_defect": "In24 Ga24 Zn24 O96", "side_Å": 12.9, "film's_density_g/cm³": 5.75}, "charge": "−1", "hydrogen_is": "H on metal", "atoms_within_4_Å_of_the_defect_or_described_below,_by_their_numbers_in_this_cell,_xyz_in_Å": "H 168: 0.00 0.00 0.00; Ga 39: 0.88 -1.39 -0.49; In 10: -0.93 1.49 0.90; O 128: -0.75 -2.12 -0.99; O 118: 1.92 -0.11 -1.56; O 89: 0.11 0.40 2.49; In 3: -2.40 -0.68 -1.10; O 106: 1.24 -2.14 1.22; O 158: 1.98 1.89 0.69; O 87: -0.59 2.69 -0.76; O 165: -2.77 0.66 0.46; O 73: -1.49 0.64 -2.48; Ga 25: 2.35 1.69 -1.10; Ga 26: 1.81 1.05 2.35; In 12: 0.00 -1.66 2.86; Ga 34: -0.29 2.11 -2.62; O 76: 1.99 -2.76 -1.49; Ga 24: -1.71 -3.37 -0.06; O 149: 1.53 2.56 -2.53", "about_this_form": ["This form came from a search for H on metal, which usually isn't the lowest at this charge: in r²SCAN a hydroxyl beside a metal–metal bond is often lower."], "nuclei": [{"nucleus": "²H of atom 168", "is": "an H on metal", "neighbours_(and_how_many_O_each_metal_has)": "Ga at 1.72 Å (4 O), In at 1.97 Å (4 O); nearest O at 2.45 and 2.48 Å", "C_Q_MHz": {"r²SCAN": 0.072, "LAK": 0.075, "HSE06": 0.075}, "η": {"r²SCAN": 0.06, "LAK": 0.06, "HSE06": 0.06}}, {"nucleus": "¹⁷O of atom 89", "is": "the most changed O within 4 Å", "neighbours_(and_how_many_O_each_metal_has)": "Ga at 1.83 Å (4 O), In at 2.10 Å (4 O), In at 2.19 Å (4 O)", "from_the_defect_Å": 2.53, "in_the_perfect_film": "Ga at 1.84 Å (4 O), In at 2.12 Å (4 O), In at 2.16 Å (5 O)", "moved_from_there_Å": 0.55, "in_the_perfect_film_in_r²SCAN": {"C_Q_MHz": 5.58, "η": 0.14}, "C_Q_MHz": {"r²SCAN": 5.16, "LAK": 4.82, "HSE06": 5.34}, "η": {"r²SCAN": 0.19, "LAK": 0.19, "HSE06": 0.2}}, {"nucleus": "⁷¹Ga of atom 39", "is": "the nearest metal to an H on metal", "neighbours": "O at 1.85, 1.90, 1.97 and 2.02 Å; H at 1.72 Å; nearest metal Ga at 2.88 Å", "from_the_defect_Å": 1.72, "in_the_perfect_film": "O at 1.83, 1.86, 1.89 and 1.91 Å; nearest metal Ga at 2.84 Å", "moved_from_there_Å": 0.26, "in_the_perfect_film_in_r²SCAN": {"C_Q_MHz": 18.3, "η": 0.59}, "C_Q_MHz": {"r²SCAN": 6.3, "LAK": 6.2, "HSE06": 6.3}, "η": {"r²SCAN": 0.57, "LAK": 0.54, "HSE06": 0.65}}], "other_atoms_within_4_Å": {"columns": "the atom (and its neighbours), its distance from the defect in Å, C_Q in MHz in the perfect film in r²SCAN, the same here in r²SCAN, LAK and HSE06, and η here in r²SCAN", "rows": ["In 10 (4 O and 1 H, was 4 O) 1.97 189 -86 -85 -90 0.69", "O 128 (InGa2) 2.45 5.05 4.26 4.00 4.44 0.77", "O 118 (Ga3Zn, was Ga2Zn) 2.48 5.01 3.62 3.44 3.74 0.97", "In 3 (6 O) 2.73 109 151 151 158 0.32", "O 106 (In2Ga) 2.75 4.41 4.89 4.58 5.06 0.59", "O 158 (Ga2Zn) 2.82 4.55 -4.22 -3.99 -4.41 0.90", "O 87 (In2Ga) 2.86 5.28 5.15 4.81 5.38 0.46", "O 165 (In2Zn) 2.88 6.04 5.70 5.19 5.99 0.20", "O 73 (In2Ga2) 2.96 1.30 1.33 1.25 1.41 0.42", "Ga 25 (4 O) 3.09 20.1 14.9 14.9 15.5 0.72", "Ga 26 (4 O) 3.14 14.4 15.7 15.7 16.6 0.26", "In 12 (4 O, was 5 O) 3.31 222 294 290 311 0.57", "Ga 34 (5 O) 3.38 -17.0 16.5 16.4 17.1 0.88", "O 76 (InGa2Zn) 3.71 -2.59 -2.59 -2.52 -2.61 0.60", "Ga 24 (4 O) 3.78 20.1 12.8 12.7 13.1 0.95", "O 149 (InGa2) 3.91 5.57 5.74 5.46 5.91 0.22"]}, "run_times": ["r²SCAN ground state, with core levels and field gradients, in VASP, 2 runs (168 to 169 atoms): 679 to 680 s each on 16 vCPUs (AMD EPYC).", "LAK ground state, with core levels and field gradients, in VASP (169 atoms): 764 s on 16 vCPUs (Intel Xeon).", "HSE06 ground state, with core levels and field gradients, in VASP (169 atoms): 2,926 s on 16 vCPUs (Intel Xeon)."]}